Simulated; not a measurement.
{"formula": "FeNi5", "space_group": "Amm2", "property": "Bader charges", "method": {"name": "r²SCAN, with Bader's analysis of the density", "program": "our DFT code", "known_error": "In our tests on over 100 crystals, our DFT code's and VASP's mean charges of an element differed by 0.01 e in the median, and by about 0.3 e at most, in perchlorates, where our DFT code's match a calculation with all the electrons."}, "notes": ["Sites are numbered by element in the order of the structure's list, and are given only where an element's atoms differ by 0.05 e or more.", "A Bader charge is not an oxidation state: in a salt it's usually smaller, and in an alloy it also counts how the atoms share the space.", "Our own script averages the atoms' charges, and gives any maximum of the density on a bond between two like atoms of a non-metal or metalloid to those atoms.", "Electrons between the atoms, as in an electride, count as an atom's unless the density has a maximum there.", "The remaining notes are on the crystal's structure and ground state.", "r²SCAN puts the magnetic metals Cr, Fe and Co too low in energy beside many of their compounds, so one that has been made can seem unstable, most of all where that element is among its competing phases.", "r²SCAN can give a metal moments that are too large, or that the real one lacks, and can choose the wrong order."], "caution": "The crystal's structure or ground state is in some doubt; see the notes after the results.", "structure": {"cell": {"a": 4.032, "b": 2.483, "c": 12.86}, "sites": [["Fe", "2a", 0, 0, 0], ["Ni", "2a", 0, 0, 0.3319], ["Ni", "2a", 0, 0, 0.6662], ["Ni", "2b", 0.5, 0, 0.1122], ["Ni", "2b", 0.5, 0, 0.4424], ["Ni", "2b", 0.5, 0, 0.7779]], "relaxed_in": "r²SCAN", "starting_structure": "a calculated one from the Alexandria database"}, "values": {"mean_charges_e": {"Fe": 0.42, "Ni": -0.08}, "charges_of_unlike_sites_e": {"Ni1": -0.09, "Ni2": -0.1, "Ni3": -0.06, "Ni4": -0.17, "Ni5": -0.01}, "mean_basin_volumes_Å3": {"Fe": 10.2, "Ni": 10.8}}, "ground_state": {"method": "r²SCAN", "program": "our DFT code", "energy_above_hull_meV_per_atom": 63, "magnetic_order": "ferromagnetic"}, "notes_on_the_results": {"notes": ["The remaining notes are on the crystal's structure and ground state.", "Another structure of this formula, one from Alexandria in space group Cmmm, lies 60 meV per atom below the crystal."]}, "run_times": {"this_property": ["Our DFT code, r²SCAN single point with Bader charges (6 atoms, 1,280 k-points, spin-polarised): 2.6 min on 4 vCPUs (AMD EPYC)."]}}